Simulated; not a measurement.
{"formula": "Na2Th(PO4)2", "space_group": "C2/c", "property": "effective masses", "method": {"name": "r²SCAN without spin–orbit coupling or phonons, as the bare bands' conductivity masses, averaged over each edge's carriers at 300 K", "program": "The DFT code and BoltzTraP2 26.3.1"}, "notes": ["A carrier's mass is the harmonic mean over directions.", "The distance to the next band is the least at one k-point, among the states within 0.1 eV of the edge.", "A density-of-states mass gives the effective density of states at 300 K, and can lie under the conductivity mass where a band isn't parabolic.", "Values are capped at 50 mₑ. A heavier mass is only rough, and the interpolation's noise can make it far too light.", "In reality an actinide's 5f bands are much changed by spin–orbit coupling and by correlation, which are left out, so the figures for any edge that is made of them are only a rough guide.", "Coordinates of k are in the reciprocal axes of the conventional cell.", "The remaining notes are on the crystal's structure and ground state.", "The gap in r²SCAN is typically 20 to 30% too narrow, by our tests.", "With spin–orbit coupling a gap in r²SCAN is usually too narrow, so it needn't be nearer the real one than the gap without."], "caution": "Some of these results are doubtful; see the notes after them.", "values": {"electron_mass_mₑ": "over 50", "electron_masses_by_direction_mₑ": {"at 4° from [101]": 49, "at 12° from [10−1]": "over 50", "along b": "over 50"}, "electron_density_of_states_mass_mₑ": 35, "effective_density_of_conduction_states_at_300_K_per_cm3": 5.2e+21, "conduction_bottom_at": "near k = (0.33, 0, −0.18)", "distance_to_the_next_conduction_band_eV": 0.0, "hole_mass_mₑ": 7.7, "hole_masses_by_direction_mₑ": {"at 3° from [101]": 5.3, "along b": 6.7, "at 13° from [10−1]": 19}, "hole_density_of_states_mass_mₑ": 5.7, "effective_density_of_valence_states_at_300_K_per_cm3": 3.4e+20, "valence_top_at": "Γ", "distance_to_the_next_valence_band_eV": 0.0}, "structure": {"cell": {"a": 7.038, "b": 21.792, "c": 9.084, "beta": 111.24}, "sites": [["Na", "8f", 0.1072, 0.1891, 0.458], ["Na", "8f", 0.1262, 0.4372, 0.4954], ["Th", "4e", 0, 0.7029, 0.25], ["Th", "4e", 0, 0.9271, 0.25], ["P", "8f", 0.1798, 0.3106, 0.1495], ["P", "8f", 0.186, 0.0658, 0.1247], ["O", "8f", 0.0238, 0.3109, 0.4915], ["O", "8f", 0.035, 0.0809, 0.482], ["O", "8f", 0.1425, 0.1945, 0.9137], ["O", "8f", 0.1986, 0.2527, 0.2523], ["O", "8f", 0.2015, 0.0106, 0.233], ["O", "8f", 0.2088, 0.3687, 0.2491], ["O", "8f", 0.2219, 0.3785, 0.768], ["O", "8f", 0.2044, 0.4474, -0.0089]], "relaxed_in": "r²SCAN", "starting_structure": "a measured one from the Crystallography Open Database"}, "ground_state": {"method": "r²SCAN", "program": "dft", "energy_above_hull_meV_per_atom": 0, "magnetic_order": "none"}, "notes_on_the_results": {"notes": ["The conduction band comes within 0.02 eV of its bottom at Γ too.", "Electrons, whose edge lies at a point near k = (0.33, 0, −0.18): 48.7 mₑ at 4° from [101], 470 at 12° from [10−1] and 1300 along b, with a harmonic mean of 130. Their band comes within 0.02 eV of that edge at Γ, where the gap counts as direct. Their density-of-states mass, with all bands and valleys, is 34.9 mₑ. At the edge's own wavevector, the next band lies 0.03 eV higher. Among the states within 0.1 eV of the edge, that vertical distance falls to zero.", "A check of the slopes at some points suggests that the interpolation makes the electrons about 11% too heavy.", "The remaining notes are on the crystal's structure and ground state.", "The ground state's band edges weren't searched for again with spin–orbit coupling, so its gap with that may be too wide."], "on_the_method": {"known_error": "We have no test on bands as narrow as its electrons' and holes', whose masses depend strongly on the functional, and whose real carriers often hop as small polarons."}}, "run_times": {"this_property": ["r²SCAN single point with band energies, 6 runs (52 atoms, 20 k-points): from 10 s (bands at 1 k-point) to 2.1 min (bands at 320 k-points) on 16 vCPUs (AMD EPYC), summing to 6.4 min.", "BoltzTraP2, band interpolation and Boltzmann transport (52 atoms, 35 bands, 203 irreducible k-points): 8 s on 4 vCPUs (Intel Xeon).", "Together these used 1.7 vCPU-hours."]}}